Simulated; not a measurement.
{"formula": "K3GdGe3O8(OH)2", "space_group": "Pnma", "property": "magnetic ground state among collinear orders", "method": {"name": "r²SCAN", "program": "dft", "known_error": "On compounds whose moments are Gd's in our tests, it told rightly whether a magnet has a net moment or is an antiferromagnet in 74 of 88, and gave a net moment to 14 of the 68 antiferromagnets. Its competing phases and elements may have used any of our builds. Put on one zero, their energies agreed within 0.13 meV per atom in nine of ten, but about one magnetic run in fifty ended in another state."}, "notes": ["The moments are spins alone, and a site's is that within a sphere whose radius is about 0.4 of its atom's shortest bond.", "This is the lowest state found from 14 collinear starts.", "The gap in r²SCAN is typically 20 to 30% too narrow, by our tests."], "caution": "Some of these results are doubtful; see the notes after them.", "structure": {"cell": {"a": 13.74, "b": 13.639, "c": 6.081}, "sites": [["K", "4c", 0.1292, 0.25, 0.078], ["K", "8d", 0.132, 0.0188, 0.4141], ["Gd", "4c", 0.4573, 0.25, 0.9166], ["Ge", "4c", 0.2449, 0.25, 0.5865], ["Ge", "8d", 0.0993, 0.5981, 0.9124], ["O", "4c", 0.1203, 0.25, 0.5727], ["O", "4c", 0.2954, 0.25, 0.8443], ["O", "8d", 0.0323, 0.6289, 0.1443], ["O", "8d", 0.0403, 0.6251, 0.6696], ["O", "8d", 0.1314, 0.0295, 0.917], ["O", "8d", 0.2189, 0.6472, 0.9226], ["H", "8d", 0.0715, 0.0688, 0.8851]], "relaxed_in": "r²SCAN", "starting_structure": "a measured one from the Crystallography Open Database"}, "values": {"magnetic_order": "ferromagnetic", "kind_of_order_is_decided_in_this_method": false, "net_moment_μB_per_formula_unit": 7.0, "magnetisation_T": 0.29, "site_moments_μB": {"Gd": 6.84}}, "ground_state": {"method": "r²SCAN", "program": "dft", "energy_above_hull_meV_per_atom": 0}, "notes_on_the_results": {"notes": ["The lowest orders that were compared lie within 1 meV per magnetic atom of each other, so in this method the crystal would order only below about 10 K, if at all, unless other pairs of spins couple more strongly.", "The magnetic order is undecided, since the lowest states are too close to rank with confidence. One of them has opposed spins and no net moment, and the values are for another."]}}